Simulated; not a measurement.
{"formula": "TlZnPdF6", "space_group": "Imma", "property": "orbital make-up of the electronic states", "method": {"name": "r²SCAN, with Löwdin's projections of the states", "program": "our DFT code", "known_error": "In our tests on 61 crystals, our DFT code and VASP agreed within 0.05 eV on a centre and 1 point on a share nine times in ten, but another choice of orbitals often changes a share by 10 to 60% of itself, and typically moves a centre by 0.1 eV, or by 0.3 for an early metal's d and 0.7 for a metal's p."}, "notes": ["Our DFT code projects the states on free atoms' orbitals, made orthogonal by Löwdin's method, and our own script averages over energy, so counts and shares are approximate.", "A shell's centre is the mean energy of the middle 80% of its filled states, over all its element's atoms, and its marks are the means around their 10% and 90% points. Its count includes its share of the bonds, so a formally empty shell has one too.", "What a shell has below the lowest energy that is counted, as in the 2s bands of N, O and F, is left out, so its count can be short.", "In our tests against measurement (in arXiv:1505.05245 and arXiv:2007.11150), r²SCAN put the d states of Zn and Cd 1.6 to 3.2 eV too high.", "Energies are from the valence-band top, and states are counted down to −12 eV, or −17 for Tl 6s and Zn 3d. A shell may have gaps between its marks, so its centre is a mean and needn't be a level. Weight in a distant band can pull a mark far out, and the centre too.", "The shares of the highest filled and the lowest empty state are means over any states that are degenerate with them. Those within 0.3 eV can differ, since a flatter band nearby can outweigh that state.", "The rest of the states lies in shells that aren't named, such as most elements' outer s, or in no orbital, as between the atoms. Most metals' empty p shells aren't projected on, so their neighbours' counts and shares take in part of that weight.", "These states are calculated without spin–orbit coupling, which would split Tl 6p.", "The remaining notes are on the crystal's structure and ground state.", "r²SCAN can choose the wrong magnetic order, or give one to a crystal that really has none."], "caution": "The crystal's structure or ground state is in some doubt; see the notes after the results.", "structure": {"cell": {"a": 7.154, "b": 7.859, "c": 10.248}, "sites": [["Tl", "4e", 0, 0.25, 0.5939], ["Zn", "4c", 0.25, 0.25, 0.25], ["Pd", "4a", 0, 0, 0], ["F", "4e", 0, 0.25, 0.3245], ["F", "4e", 0, 0.25, 0.9157], ["F", "16j", 0.2022, 0.0587, 0.1207]], "relaxed_in": "r²SCAN", "starting_structure": "a calculated one from the Alexandria database"}, "values": {"filled_shells": {"Tl 6s": {"electrons_per_atom": 1.9, "centre_eV": -3.67, "lower_mark_eV": -5.5, "upper_mark_eV": -2.5}, "Tl 6p": {"electrons_per_atom": 0.3, "centre_eV": -3.93, "lower_mark_eV": -6.0, "upper_mark_eV": -1.5}, "Zn 3d": {"electrons_per_atom": 9.9, "centre_eV": -4.5, "lower_mark_eV": -6.3, "upper_mark_eV": -2.4}, "Pd 4d": {"electrons_per_atom": 7.9, "centre_eV": -3.15, "lower_mark_eV": -6.6, "upper_mark_eV": -1.0}, "F 2p": {"electrons_per_atom": 5.6, "centre_eV": -4.28, "lower_mark_eV": -6.5, "upper_mark_eV": -2.2}}, "shares_within_0.3_eV_of_the_valence_band_top_percent": {"Pd 4d": 54, "F 2p": 40, "Zn 3d": 1, "the rest": 5}, "shares_within_0.3_eV_of_the_conduction_band_bottom_percent": {"Pd 4d": 55, "F 2p": 38, "Zn 3d": 1, "the rest": 6}, "shares_of_the_highest_filled_state_percent": {"Pd 4d": 51, "F 2p": 44, "Zn 3d": 1, "the rest": 4}, "shares_of_the_lowest_empty_state_percent": {"Pd 4d": 56, "F 2p": 36, "Tl 6p": 1, "the rest": 6}}, "ground_state": {"method": "r²SCAN", "program": "our DFT code", "energy_above_hull_meV_per_atom": 52, "magnetic_order": "antiferromagnetic"}, "notes_on_the_results": {"notes": ["The remaining notes are on the crystal's structure and ground state.", "Without a U, the gap in r²SCAN of a compound with moments on an open d shell can be several times too narrow."]}, "run_times": {"this_property": ["Our DFT code, r²SCAN single point with density of states (18 atoms, 5×5×5 k-mesh, 10×10×10 k-mesh for the density of states, spin-polarised): 3.8 min on 16 vCPUs (Intel Xeon)."]}}